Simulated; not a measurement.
{"step": "CH3CH2C(O)CHCCCH* → CH2CH2C(O)CHCCCH* + H*", "face": "Ir(100)", "about": "Part of a network of reactions for the thermal atomic layer deposition of Ir on itself. The slab was cut from the crystal at rev-vdW-DF2's lattice (a = 3.859 Å), and is 7.7 Å thick, with its lowest 60% of atoms held. In rev-vdW-DF2 its surface energy is 22% above that of the lowest face that was tried, (111). In rev-vdW-DF2's tests of this slab with Cl, CO and an adatom, a finer k-mesh than the energies' moved an energy of adsorption by up to 0.009 eV (0.5%), a wider cell (where the site was the same) by 0.02 eV (0.9%), and more held layers by 0.06 eV (3.3%), where the percentages are of those energies' mean size. This face is as it was cut. A real clean Ir(100) takes on a denser, nearly hexagonal top layer, which many adsorbates undo, and which wasn't calculated.", "method": "Plane-wave PAW DFT in our DFT code. rev-vdW-DF2 made the structures and vibrations, from starts that learned potentials proposed, and r²SCAN+rVV10, optB88-vdW and RPBE are single points on those structures. optB88-vdW is close kin to rev-vdW-DF2, so their agreement shows little, and RPBE has no dispersion, so it binds large fragments too weakly. A star marks what is adsorbed. Each fragment is alone in its cell on a clean face, where a film that grows is crowded and rough. Energies are electronic, with no zero-point energy unless they say so. The slab is Ir80, with its lowest 48 atoms held, in a cell of 1.19 nm² by 25 Å, with a dipole correction. Its k-mesh is 2×2 shifted for structures and 3×3 shifted for energies, which are extrapolated from a Gaussian smearing of 0.2 eV. Each energy had a search for lower electronic states. rev-vdW-DF2's also tested for a magnet, and the other methods have spin only where it found one. Wavenumbers are with the slab held still, so by the reduced mass the stretch of a bond to one of its atoms is too low, by up to about half where that atom is much the lighter. Reactants and products are each at their lowest found, and apart, from runs that aren't among those timed here. Atoms count as bonded within 1.22 times the sum of their covalent radii plus 0.1 Å, and hollows of different stacking aren't told apart.", "search": "The learned potential PET-MAD began 18 scans and 40 guesses with the bonds half made, and refined the lowest, which it also tried at 24 other places. Another learned potential climbed from 32 copies of the lowest tops. DFT tried 2 of the lowest paths, and a lower one may exist. Moves between sites and conformers are taken to be faster than the step. One calculator jumped between all these structures, which is the likely cause of any warning on its trajectory's energy.", "known_errors": ["Against 15 barriers of small molecules on Ru, Rh, Ir and NiAl, derived from measurements (three are those of functionals that match molecular beams, one of them RPBE), the mean absolute error was 0.41 eV (46% of the mean size) in rev-vdW-DF2, 0.50 (55%) in r²SCAN+rVV10, 0.35 (39%) in optB88-vdW and 0.16 (18%) in RPBE. On average rev-vdW-DF2 put the 7 from the gas 0.56 eV (77%) too low, the 5 splittings on the surface 0.29 eV (31%) too low and the 3 recombinations 0.28 eV (22%) too high. In rev-vdW-DF2, 29 differences between them of over 0.2 eV (0.87 on average) were 58% off, and 86% had the right sign. So rev-vdW-DF2 missed our pass mark (0.2 eV and 25%, with differences under 50% off and 85% right in sign). RPBE met it. Trends between faces are barely tested. No measured case had a halogen, a precursor or a large ligand, or was on Mo or a silicide.", "A random 162 steps were searched again on PET-MAD alone, about three times as hard and from another seed. In rev-vdW-DF2 its top was over 0.1 eV lower (about 14% of a typical barrier) in 24, and that much higher in 11. Only 10 of the lower ones were converged saddles that lead to the products, and those were at most 0.5 eV lower.", "As a test of the program alone, VASP made r²SCAN+rVV10 single points on the same structures for 1099 steps of smaller fragments without spin. Its barriers differed from our DFT code's by a mean 0.004 eV (0.6% of their mean size), and by at most 0.03."], "outcome": "The top is a saddle that was converged on DFT's forces, with a negative curvature along its mode. DFT relaxations from its two sides gave the structures before and after it. Those could stop at 0.05 eV/Å, so either may be a shelf and no true minimum.", "top_above_the_reactants_eV": {"rev-vdW-DF2": 0.42, "r²SCAN+rVV10": 0.33, "optB88-vdW": 0.52, "RPBE": 0.66, "range": "0.33 eV, 68% of their mean size (0.19 eV without RPBE)"}, "reaction_energy_eV": {"rev-vdW-DF2": -0.4, "r²SCAN+rVV10": -0.54, "optB88-vdW": -0.32, "RPBE": -0.13, "range": "0.41 eV, 118% of their mean size (0.22 eV without RPBE)", "signs": "agree"}, "rates": {"about": "By transition-state theory, at kT/h over the highest in free energy of the top and the two sides, with no tunnelling, diffusion or count of equivalent paths. Where two fragments meet, a constant is per site, and is to be multiplied by both coverages. The adsorbate's atoms vibrate harmonically on a rigid slab, with imaginary modes and those under 50 cm⁻¹ raised to that, which understates the entropy of what is loosely bound.", "°C": [200, 300, 400], "forward": {"rev-vdW-DF2_zero_point_change_to_the_top_eV": -0.12, "rev-vdW-DF2_prefactor_over_the_top_at_300_°C_per_s": "1.7e+12", "log10_rate_constant_per_s": {"rev-vdW-DF2": [9.1, 9.6, 10.1], "r²SCAN+rVV10": [10.0, 10.4, 10.7], "optB88-vdW": [7.9, 8.7, 9.3], "RPBE": [6.5, 7.5, 8.3], "range": [3.5, 2.9, 2.4], "range_without_RPBE": [2.1, 1.7, 1.4]}}, "backward": {"rev-vdW-DF2_zero_point_change_to_the_top_eV": -0.01, "rev-vdW-DF2_prefactor_over_the_top_at_300_°C_per_s": "8.9e+12", "log10_rate_constant_per_s": {"rev-vdW-DF2": [4.3, 5.8, 6.9], "r²SCAN+rVV10": [3.6, 5.3, 6.5], "optB88-vdW": [4.0, 5.6, 6.7], "RPBE": [4.6, 6.1, 7.1], "range": [1.0, 0.8, 0.6], "range_without_RPBE": [0.7, 0.5, 0.4]}}}, "in_rev-vdW-DF2": {"apart": {"CH3CH2C(O)CHCCCH*": "C to 2 Ir (×3); C to 1 Ir (×2); O to 1 Ir", "CH2CH2C(O)CHCCCH*": "C to 2 Ir (×3); C to 1 Ir (×3); O to 1 Ir", "H*": "H to 2 Ir"}, "along_the_path": {"before": {"eV_against_the_top_on_the_structures_mesh": -0.38, "parting_C12–H15_Å": 1.12, "bonded": "C to 2 Ir (×3); C to 1 Ir (×2); O to 1 Ir"}, "top": {"eV_against_the_top_on_the_structures_mesh": 0.0, "parting_C12–H15_Å": 1.45, "bonded": "C to 2 Ir (×3); C to 1 Ir (×3); O to 1 Ir; H to 1 Ir"}, "after": {"eV_against_the_top_on_the_structures_mesh": -0.62, "parting_C12–H15_Å": 2.35, "bonded": "C to 2 Ir (×3); C to 1 Ir (×3); O to 1 Ir; H to 2 Ir"}}, "at_the_top": {"bonds_to_the_slab_Å": {"C1–Ir(s)": [2.09, 2.1], "C3–Ir(s)": [2.17, 2.19], "C4–Ir(s)": [2.07, 2.19], "C5–Ir(s)": [2.43], "C7–Ir(s)": [2.17], "O8–Ir(s)": [2.02], "C12–Ir(s)": [2.31], "H15–Ir(s)": [1.71]}, "own_bonds_Å": {"C1–C3": 1.41, "C3–C4": 1.36, "C4–C5": 1.43, "C5–C7": 1.46, "C7–O8": 1.35, "C7–C9": 1.52, "C9–C12": 1.52}, "bader_charge_e": -0.81, "bader_charges_e": {"C1": -0.17, "C3": -0.26, "C4": -0.16, "C5": -0.05, "C7": 0.53, "O8": -0.97, "C9": 0.07, "C12": -0.13}, "work_function_eV": {"clean": 5.81, "with_it": 4.76}, "d_band_centre_of_the_bonded_atoms_when_clean_eV": -2.02, "largest_move_of_a_slab_atom_Å": 0.18, "wavenumbers_cm-1": "882i 121 128 206 243 285 290 309 333 353 387 399 402 429 494 557 568 574 622 728 757 807 837 855 877 987 1043 1049 1110 1138 1156 1184 1223 1318 1334 1386 1395 1622 1778 2881 2953 2969 2996 3021 3053", "structure_Å": "C1 0.00 0.00 1.57; H2 0.00 -0.52 2.54; C3 0.03 1.40 1.48; C4 0.00 2.75 1.66; C5 0.88 3.81 2.08; H6 1.74 3.53 2.68; C7 0.49 5.22 2.05; O8 -0.83 5.49 1.97; C9 1.30 6.19 2.90; H10 2.34 5.84 2.97; H11 0.87 6.18 3.93; C12 1.25 7.62 2.39; H13 0.23 8.02 2.35; H14 1.84 8.30 3.02; H15 2.35 7.76 1.46; Ir(s) 1.39 -0.42 0.05; Ir(s) -1.39 -0.41 0.06; Ir(s) 1.44 2.33 0.08; Ir(s) -1.40 2.39 0.17; Ir(s) 1.39 5.09 0.07; Ir(s) -1.43 5.13 0.07; Ir(s) 1.34 7.79 0.09"}}, "run_times": ["a search for a fragment's poses with the learned potential PET-MAD (95 atoms): 1,363 s on 16 vCPUs (Intel Xeon).", "a search for a step's saddles with the learned potential PET-MAD (95 atoms): 1,161 s on 16 vCPUs (Intel Xeon).", "rev-vdW-DF2 search for a saddle and its ends in our DFT code, with the learned potential PET-MAD choosing the steps (95 atoms): 1,075 s on 16 vCPUs (AMD EPYC).", "rev-vdW-DF2 relaxation of a slab in our DFT code (80 atoms): 58 s on 16 vCPUs (Intel Xeon).", "rev-vdW-DF2 single point on a slab in our DFT code, with a search for lower electronic states, 3 runs (80 to 95 atoms): 29 to 1,340 s each on 16 vCPUs (AMD EPYC, Intel Xeon).", "r²SCAN+rVV10 single point on a slab in our DFT code, with a search for lower electronic states, 2 runs (80 to 95 atoms): 193 to 536 s each on 16 vCPUs (AMD EPYC, Intel Xeon).", "optB88-vdW single point on a slab in our DFT code, with a search for lower electronic states, 2 runs (80 to 95 atoms): 49 to 246 s each on 16 vCPUs (AMD EPYC, Intel Xeon).", "RPBE single point on a slab in our DFT code, with a search for lower electronic states, 2 runs (80 to 95 atoms): 54 to 56 s each on 16 vCPUs (AMD EPYC).", "searches for saddles and their ends with a learned potential, and not DFT (95 atoms): 16 s on one shared H100.", "rev-vdW-DF2 force constants of an adsorbate by finite differences in our DFT code, 3 runs (95 atoms): 625 to 1,253 s each on 16 vCPUs (AMD EPYC, Intel Xeon)."]}